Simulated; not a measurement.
{"formula": "PdSn4As2", "space_group": "C2/m", "property": "electric field gradients and quadrupole couplings", "method": {"name": "r²SCAN+rVV10", "program": "dft", "known_error": "In our tests on 74 crystals, 83 quadrupole couplings of various elements lay typically 10% from the measured ones, and within 25% four times in five, though small ones can be far off."}, "notes": ["The gradients are for atoms at rest. Vzz is the tensor's principal value of largest size. A coupling is the size of eQVzz/h, for the isotope's tabulated quadrupole moment Q (Stone, IAEA, INDC(NDS)-0833, 2021). A site's number counts its element's sites in the structure's order.", "Spin–orbit coupling is left out, which can move the gradients at and beside Sn. In our tests it moved some heavy elements' by next to nothing, and Bi's in Bi₂Se₃ by over half."], "caution": "Some of these results are doubtful; see the notes after them.", "values": {"sites": {"Pd": {"Vzz_1e21_V_per_m2": null}, "Sn1": {"Vzz_1e21_V_per_m2": -17.4, "asymmetry": 0.14}, "Sn2": {"Vzz_1e21_V_per_m2": 14.7, "asymmetry": 0.39}, "As": {"Vzz_1e21_V_per_m2": 4.52, "asymmetry": 0.69, "Vzz_axis": "at 52° to its shortest bond (to Sn)", "isotope": "75As", "quadrupole_coupling_size_MHz": 34.0, "highest_NQR_line_MHz": 18.3}}}, "structure": {"cell": {"a": 12.456, "b": 3.957, "c": 7.568, "beta": 109.31}, "sites": [["Pd", "2a", 0, 0, 0], ["Sn", "4i", 0.1225, 0, 0.3535], ["Sn", "4i", 0.3574, 0, 0.0482], ["As", "4i", 0.3493, 0, 0.4022]], "relaxed_in": "r²SCAN+rVV10", "starting_structure": "a calculated one from the Alexandria database"}, "ground_state": {"method": "r²SCAN+rVV10", "program": "dft", "energy_above_hull_meV_per_atom": 70, "magnetic_order": "none"}, "notes_on_the_results": {"notes": ["In 10²¹ V/m², Vzz comes out as +5.11 (asymmetry 0.36) at Pd. That isn't given as a value, since it's what is left of large parts that cancel, on which our codes have disagreed.", "By Löwdin's projections, As's p orbital along the axis of Vzz holds 1.17 electrons, and the two across it 1.23 each on average. These counts move charge from anions to cations, so they compare only between sites with like neighbours, and to about 0.03 electron. In our tests an imbalance of under 0.2 electron followed the gradient poorly.", "At Sn1 and Sn2, a coarser mesh of k-points may change the gradient by up to a quarter, or by 0.04 × 10²¹ V/m² where it is small.", "The remaining notes are on the crystal's structure and ground state.", "The crystal's relaxation began in space group P-1 with 7 atoms in the primitive cell, and ended within 0.03 Å of the higher symmetry of space group C2/m."]}, "run_times": {"this_property": ["r²SCAN+rVV10 single point with electric field gradients, 2 runs (7 atoms): 54 s (1,120 k-points) and 77 s (2,574 k-points) on 16 vCPUs (Intel Xeon).", "r²SCAN+rVV10 single point (7 atoms, 528 k-points): 46 s on 16 vCPUs (Intel Xeon).", "Together these used 47 vCPU-minutes."]}}